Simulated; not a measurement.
{"formula": "BaAg6F12", "space_group": "R-3m", "property": "surface energy and band edges", "of": {"face": "(0 0 0 1)", "termination": "BaAg6F12, with BaAg6F12 at 2.56 Å beneath it as cut"}, "method": {"name": "r²SCAN on a slab, with HSE06 for the band edges that are marked so", "program": "dft", "known_error": "Magnets with a gap are untested, and on ten faces of other crystals ionisation energies were on average 0.8 eV too low in r²SCAN and 0.4 eV off in HSE06, and up to 1.7 and 1.1 too low."}, "notes": ["The slab was started in the crystal's magnetic order, and no other was tried at the face.", "The band edges given are the crystal's own.", "The surface stress is rough: in our test on one face of a metal, it went from 0.8 to 1.9 N/m with the mesh and the thickness.", "The slab's atoms weren't shaken in DFT, so any distortion that orders the orbitals at the face may have been missed. In our tests with a U on six faces whose ions have a choice of orbitals, shaking lowered two surface energies, by 12 and 23%.", "The slab is bare and stoichiometric. A learned potential (PET-OMat) chose its cut and starting positions, from which r²SCAN relaxed it, with its middle held. A reconstruction may have been missed.", "The remaining notes are on the crystal's structure and ground state.", "r²SCAN can choose the wrong magnetic order, or give one to a crystal that really has none."], "caution": "Some of these results are doubtful; see the notes after them.", "structure": {"cell": {"a": 11.187, "c": 7.666}, "sites": [["Ag", "18h", 0.1249, 0.8751, 0.6556], ["Ba", "3a", 0, 0, 0], ["F", "18f", 0.2468, 0, 0], ["F", "18h", 0.0824, 0.9176, 0.3244]], "relaxed_in": "r²SCAN", "starting_structure": "a calculated one from the Alexandria database", "slab": {"atoms": 114, "thickness_A": 15.3, "surface_cell": {"a": 11.19, "b": 11.19, "gamma": 60.0}}}, "values": {"surface_energy_J_per_m2": 0.2, "ionisation_energy_eV": 5.94, "electron_affinity_eV": 5.81, "ionisation_energy_hse06_eV": 6.17, "electron_affinity_hse06_eV": 5.65, "work_function_eV": 5.85, "gap_at_face_eV": 0.0, "tensile_surface_stress_averaged_over_directions_N_per_m": 0.8, "outer_atoms_move_out_from_slab_middle_A": {"F": {"least": -0.09, "greatest": 0.18}, "Ag": {"least": -0.06, "greatest": 0.09}, "Ba": -0.15}}, "ground_state": {"method": "r²SCAN", "program": "dft", "energy_above_hull_meV_per_atom": 16, "magnetic_order": "antiferromagnetic"}, "notes_on_the_results": {"notes": ["The slab has next to no gap. That may be because its faces have states of their own, but also because its d or f electrons have filled other orbitals than in the crystal, so all its values are doubtful.", "HSE06 was run on a mesh that is coarse for a slab with no gap, so its band edges are less sure.", "The cut breaks 5.5 Ba–F (2.96 Å) bonds per nm², besides 16.6 Ag–F (2.67 to 2.98 Å) contacts, for the two new faces together.", "The remaining notes are on the crystal's structure and ground state.", "In r²SCAN, a gap as narrow as this crystal's is often half the real one, or less."]}, "run_times": {"this_property": ["The learned potential PET-OMat, first guess at the structure, which DFT may not use (19 atoms): 13 s on 4 vCPUs (AMD EPYC).", "The learned potential PET-OMat, screening and relaxations of candidate slabs, 4 runs: from 78 s (at most 96 atoms, 1 face) to 7.7 min (at most 96 atoms, 12 faces) on 16 vCPUs, summing to 17 min.", "r²SCAN relaxation in a fixed cell, 13 runs (spin-polarised, cell with vacuum): from 95 s (76 atoms, 4 k-points, 5 steps) to 40 min (95 atoms, 24 k-points, 11 steps) on 16 vCPUs (AMD EPYC), summing to 2.1 h.", "r²SCAN relaxation in a fixed cell (114 atoms, 20 k-points, spin-polarised, cell with vacuum, 5 steps): 12 min on 32 vCPUs (AMD EPYC).", "r²SCAN single point, 19 runs (spin-polarised): from 35 s (38 atoms, 9 k-points, cell with vacuum) to 17 min (95 atoms, 40 k-points, cell with vacuum) on 16 vCPUs, summing to 1.8 h.", "r²SCAN single point with band energies, 3 runs (spin-polarised): from 17 s (19 atoms, 80 k-points, bands at 1 k-point) to 15 min (95 atoms, 40 k-points, bands at 17 k-points, cell with vacuum) on 16 vCPUs (AMD EPYC), summing to 21 min.", "r²SCAN single point with band energies (19 atoms, 3×3×3 k-mesh, bands at 1 k-point, spin-polarised): 21 s on 4 vCPUs (AMD EPYC).", "HSE06 single point with band energies, 2 runs (19 atoms, 3×3×3 k-mesh, bands at 7 k-points, spin-polarised): 77 to 86 s each on 16 vCPUs (AMD EPYC).", "PBEsol+U single point, 2 runs (19 atoms, 3×3×3 k-mesh, spin-polarised): 22 to 24 s each on 4 vCPUs (AMD EPYC).", "PBEsol+U search for the lowest filling of the orbitals (19 atoms, 3×3×3 k-mesh, spin-polarised, light settings): 40 s on 4 vCPUs (AMD EPYC).", "HSE06 single point with band energies (19 atoms, 3×3×3 k-mesh, bands at 6 k-points, spin-polarised): 1.7 min on 16 vCPUs (AMD EPYC).", "HSE06 single point, 4 runs (spin-polarised, cell with vacuum): from 3.2 min (38 atoms, 9 k-points) to 11 min (57 atoms, 6 k-points) on 16 vCPUs (AMD EPYC), summing to 30 min.", "HSE06 single point (76 atoms, 6 k-points, spin-polarised, cell with vacuum): 6.6 min on 32 vCPUs (AMD EPYC).", "Together these used 92 vCPU-hours.", "These runs were for 5 cuts of its faces together."]}}